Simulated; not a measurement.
{"formula": "Cu2CdSiTeSe3", "space_group": "Cm", "property": "point defect", "of": {"defect": "Te vacancy"}, "method": {"name": "DD-RSH-CAM supercell at one k-point, with the atoms held where r²SCAN left them after a search in PBEsol, and corrected for its size", "program": "VASP 6.6.1, with our DFT code for the band gap and the permittivities, and pydefect 0.10.1 for the correction", "known_error": "Seven anion vacancies' levels were 0.2 eV from measured ones on average."}, "notes": ["Charges from +2 to −2 were calculated, in a supercell of 48 atoms whose images lie 10.7 Å apart. There, at one mean-value k-point, away from Γ, VASP relaxed 16 defect structures with PBEsol, and then, with r²SCAN, the best at each charge that the defect held. A relaxation stops, often at its first step in the second functional, once it is predicted to gain under 4 meV more in the first or 8 meV in the second, and that gain is counted. One that runs out of steps may have up to 50 meV left. The size correction (after Kumagai and Oba) uses a static permittivity of 11.2 to 12.0 by axis.", "Only the nearest neighbours are listed, so longer bonds may be left out.", "The remaining notes are on the crystal's structure and ground state.", "r²SCAN puts Cu's and Ag's filled d levels too high, so such a compound's gap is typically 0.6 to 1.1 eV too narrow, and can close."], "values": {"host_band_gap_eV": 1.78, "stable_charges": [2, 0], "transition_levels": [{"charges": "+2/0", "above_valence_band_eV": 0.41, "below_conduction_band_eV": 1.37}]}, "structure": {"cell": {"a": 8.287, "b": 8.237, "c": 6.878, "beta": 126.03}, "sites": [["Cu", "4b", 0, 0.2373, 0], ["Cd", "2a", 0.4943, 0, 0.4776], ["Si", "2a", 0.9767, 0, 0.4798], ["Te", "2a", 0.3524, 0, 0.7599], ["Se", "2a", 0.8913, 0, 0.7448], ["Se", "4b", 0.3576, 0.2779, 0.2237]], "relaxed_in": "r²SCAN", "starting_structure": "a calculated one from the Open Quantum Materials Database"}, "ground_state": {"method": "r²SCAN", "program": "our DFT code", "energy_above_hull_meV_per_atom": 21, "magnetic_order": "none"}, "notes_on_the_results": {"notes": ["VASP then ran DD-RSH-CAM on five of the defect's structures and on the perfect cell, with the atoms held. Those are the states that were stable in r²SCAN or might become so, and the hybrid hasn't tested any other charge. The valence-band top is the perfect cell's highest level, moved by r²SCAN's step from its k-point to the true top, and the gap of 1.8 eV is DD-RSH-CAM's by our DFT code. These values leave out spin–orbit coupling, which narrows the ground state's gap by 0.06 eV. DD-RSH-CAM's share of exact exchange falls from 100% at short range to 11% at long range, which is the inverse of the crystal's electronic permittivity, and is half way between at 0.4 Å. In our tests DD-RSH-CAM gives Cu₂O its measured gap, but makes those of CuCl, CuBr and CuI 0.5 to 0.8 eV too wide.", "As the Fermi level rises through the gap, the defect's charge goes from +2 to 0. (+2/0) lies 0.41 eV above the valence-band top and 1.37 eV below the conduction-band bottom. It takes more than one electron at once (negative U), and there the charge +1 lies 0.41 eV higher. No negative state was found to be stable in the gap (though the crossing (0/−2) lies only 0.02 eV inside the conduction band).", "Counting from the valence-band top, the study from r²SCAN's energies, in HSE06's gap of 1.4 eV, has (+2/0) at 0.12 eV; (0/−1) at 1.26 eV. That puts (+2/0) 1.25 eV and (0/−1) 0.11 eV below HSE06's conduction-band bottom.", "At a charge of +2, its nearest Si (at first 2.52 Å away) moves about 0.6 Å outwards, its 2 nearest Cu (at first 2.56 Å away) move about 0.55 Å outwards, and its nearest Cd (at first 2.80 Å away) moves about 0.55 Å outwards. At a charge of 0, one Cd atom nearby moves 1.4 Å towards the site, and then has 1 Si at 2.65 Å, 2 Se at 2.79 Å and 2 Cu at 3.30 Å."]}, "run_times": {"this_property": ["Our DFT code, r²SCAN DFPT permittivity and Born charges with their ground state (8 atoms, 200 k-points, further k-points of its own for the field's response): 1.9 min on 16 vCPUs (AMD EPYC).", "Our DFT code, RPA@r²SCAN dielectric matrix at one q-point with its ground state (8 atoms, 4 k-points, 792 empty bands, 150 eV screening cutoff): 29 s on 16 vCPUs (AMD EPYC).", "Our DFT code, DD-RSH-CAM single point (8 atoms, 75 k-points): 93 s on 16 vCPUs (AMD EPYC).", "Our DFT code, DD-RSH-CAM's screened stand-in single point with band energies (8 atoms, 75 k-points, bands at 3 k-points): 3.9 min on 16 vCPUs (Intel Xeon Platinum 8259CL).", "Our DFT code, r²SCAN single point (8 atoms, 60 k-points): 6 s on 4 vCPUs (AMD EPYC 9R45).", "Our DFT code, HSE06 single point with band energies (8 atoms, 75 k-points, bands at 3 k-points): 87 s on 16 vCPUs (Intel Xeon 6975P-C).", "Our DFT code, r²SCAN single point with band energies (8 atoms, 5×5×5 k-mesh, bands at 4 k-points): 13 s on 4 vCPUs (Intel Xeon 6975P-C).", "Our DFT code, r²SCAN DFPT Γ-point phonons, permittivity and Born charges with their ground state (8 atoms, 200 k-points, further k-points of its own for the field's response): 3.0 min on 16 vCPUs (AMD EPYC).", "pydefect, finite-size charge corrections, 20 runs: 1 to 3 s each on 4 vCPUs, summing to 45 s.", "Its runs, timed or not, include those on the perfect crystal, and the semilocal search for the defect's structures."]}}